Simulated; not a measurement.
{"step": "SiIN(C(CH3)(NCH(CH3)2))(CH(CH3)2)* → SiN(C(CH3)(NCH(CH3)2))(CH(CH3)2)* + I*", "face": "CoSi₂(111)", "about": "Part of a network of reactions for the thermal atomic layer deposition of CoSi2 on itself. The slab was cut from the crystal at rev-vdW-DF2's lattice (a = 5.349 Å), and is 10.7 Å thick, with its lowest 50% of atoms held and Si outermost. In rev-vdW-DF2 it had the lowest surface energy of 18 endings of 9 low-index faces that aren't polar, each in its smallest cell, at chemical potentials midway between those of the film's equilibria with its two neighbouring solids. In rev-vdW-DF2's tests of this slab with Cl, CO and an adatom, a finer k-mesh than the energies' moved an energy of adsorption by up to 0.02 eV (1.6%), a wider cell (where the site was the same) by 0.01 eV (1.2%), and more held layers by 0.09 eV (7.5%), where the percentages are of those energies' mean size.", "method": "Plane-wave PAW DFT in our DFT code. rev-vdW-DF2 made the structures and vibrations, from starts that learned potentials proposed, and r²SCAN+rVV10, optB88-vdW and RPBE are single points on those structures. optB88-vdW is close kin to rev-vdW-DF2, so their agreement shows little, and RPBE has no dispersion, so it binds large fragments too weakly. A star marks what is adsorbed. Each fragment is alone in its cell on a clean face, where a film that grows is crowded and rough. Energies are electronic, with no zero-point energy unless they say so. The slab is Co48Si96, with its lowest 72 atoms held, in a cell of 1.49 nm² by 30 Å, with a dipole correction. Its k-mesh is 2×2 shifted for structures and 3×3 shifted for energies, which are extrapolated from a Gaussian smearing of 0.2 eV. Each energy had a search for lower electronic states. rev-vdW-DF2's also tested for a magnet, and the other methods have spin only where it found one. Wavenumbers are with the slab held still, so by the reduced mass the stretch of a bond to one of its atoms is too low, by up to about half where that atom is much the lighter. Reactants and products are each at their lowest found, and apart, from runs that aren't among those timed here. Atoms count as bonded within 1.22 times the sum of their covalent radii plus 0.1 Å, and hollows of different stacking aren't told apart.", "search": "The learned potential PET-MAD began 18 scans and 40 guesses with the bonds half made, and refined the lowest, which it also tried at 24 other places. Another learned potential climbed from 32 copies of the lowest tops. DFT tried 2 of the lowest paths, and a lower one may exist. Moves between sites and conformers are taken to be faster than the step. One calculator jumped between all these structures, which is the likely cause of any warning on its trajectory's energy.", "known_errors": ["Against 15 barriers of small molecules on Ru, Rh, Ir and NiAl, derived from measurements (three are those of functionals that match molecular beams, one of them RPBE), the mean absolute error was 0.41 eV (46% of the mean size) in rev-vdW-DF2, 0.50 (55%) in r²SCAN+rVV10, 0.35 (39%) in optB88-vdW and 0.16 (18%) in RPBE. On average rev-vdW-DF2 put the 7 from the gas 0.56 eV (77%) too low, the 5 splittings on the surface 0.29 eV (31%) too low and the 3 recombinations 0.28 eV (22%) too high. In rev-vdW-DF2, 29 differences between them of over 0.2 eV (0.87 on average) were 58% off, and 86% had the right sign. So rev-vdW-DF2 missed our pass mark (0.2 eV and 25%, with differences under 50% off and 85% right in sign). RPBE met it. Trends between faces are barely tested. No measured case had a halogen, a precursor or a large ligand, or was on Mo or a silicide.", "A random 162 steps were searched again on PET-MAD alone, about three times as hard and from another seed. In rev-vdW-DF2 its top was over 0.1 eV lower (about 14% of a typical barrier) in 24, and that much higher in 11. Only 10 of the lower ones were converged saddles that lead to the products, and those were at most 0.5 eV lower.", "As a test of the program alone, VASP made r²SCAN+rVV10 single points on the same structures for 1099 steps of smaller fragments without spin. Its barriers differed from our DFT code's by a mean 0.004 eV (0.6% of their mean size), and by at most 0.03."], "outcome": "The top is a saddle that was converged on DFT's forces, with a negative curvature along its mode. DFT relaxations from its two sides gave the structures before and after it. Those could stop at 0.05 eV/Å, so either may be a shelf and no true minimum.", "reaction_energy_eV": {"rev-vdW-DF2": -0.59, "r²SCAN+rVV10": -0.87, "optB88-vdW": -0.39, "RPBE": -0.93, "range": "0.54 eV, 78% of their mean size (0.48 eV without RPBE)", "signs": "agree"}, "in_rev-vdW-DF2": {"apart": {"SiIN(C(CH3)(NCH(CH3)2))(CH(CH3)2)*": "N to 1 Si; Si to 1 Co and 2 Si", "SiN(C(CH3)(NCH(CH3)2))(CH(CH3)2)*": "N to 1 Si; Si to 3 Co and 4 Si", "I*": "I to 1 Co and 1 Si"}, "along_the_path": {"before": {"eV_against_the_top_on_the_structures_mesh": -0.69, "parting_Si18–I19_Å": 2.54, "bonded": "N to 1 Si; Si to 1 Co and 2 Si"}, "top": {"eV_against_the_top_on_the_structures_mesh": 0.0, "parting_Si18–I19_Å": 3.39, "bonded": "N to 1 Si; Si to 1 Co and 2 Si; I to 1 Si"}, "after": {"eV_against_the_top_on_the_structures_mesh": -1.17, "parting_Si18–I19_Å": 4.76, "bonded": "N to 1 Si; Si to 3 Co and 4 Si; I to 1 Si"}}, "at_the_top": {"bonds_to_the_slab_Å": {"N6–Si(s)": [1.94], "Si18–Co(s)": [2.17], "Si18–Si(s)": [2.28, 2.49], "I19–Si(s)": [2.67]}, "own_bonds_Å": {"C1–C5": 1.5, "C5–N6": 1.33, "N6–C7": 1.5, "C7–C9": 1.53, "C7–C13": 1.53, "C5–N17": 1.37, "N17–Si18": 1.77, "N17–C20": 1.5, "C20–C22": 1.53, "C20–C26": 1.53}, "bader_charge_e": -0.56, "bader_charges_e": {"C1": 0.03, "C5": 1.0, "N6": -1.33, "C7": 0.29, "C9": 0.02, "C13": 0.01, "N17": -1.43, "Si18": 0.75, "I19": -0.46, "C20": 0.32, "C22": 0.02, "C26": 0.01}, "work_function_eV": {"clean": 5.15, "with_it": 3.72}, "d_band_centre_of_the_bonded_atoms_when_clean_eV": -1.25, "largest_move_of_a_slab_atom_Å": 0.61, "wavenumbers_cm-1": "150i 29 32 46 57 60 78 84 96 103 146 150 159 177 192 204 222 235 272 286 309 326 332 393 406 423 462 480 492 577 586 694 773 866 877 906 908 911 933 933 994 1007 1034 1099 1115 1124 1134 1156 1165 1296 1325 1326 1344 1352 1356 1358 1365 1373 1377 1419 1424 1427 1429 1432 1443 1449 1449 1452 1458 1509 2893 2937 2940 2945 2946 2960 2986 3004 3005 3009 3012 3012 3015 3017 3018 3022 3151", "structure_Å": "C1 0.00 0.00 4.75; H2 -0.80 -0.70 4.98; H3 0.88 -0.27 5.35; H4 -0.33 1.00 5.05; C5 0.36 -0.02 3.29; N6 -0.21 -0.84 2.42; C7 -1.10 -1.97 2.86; H8 -1.27 -2.50 1.91; C9 -0.38 -3.00 3.74; H10 0.60 -3.25 3.32; H11 -0.23 -2.67 4.78; H12 -0.98 -3.91 3.77; C13 -2.48 -1.54 3.34; H14 -3.15 -2.42 3.30; H15 -2.51 -1.16 4.37; H16 -2.90 -0.78 2.67; N17 1.33 0.85 2.87; Si18 2.01 0.57 1.26; I19 3.66 -2.03 2.67; C20 1.84 1.92 3.78; H21 1.78 1.51 4.80; C22 0.96 3.16 3.69; H23 -0.11 2.93 3.82; H24 1.25 3.89 4.46; H25 1.08 3.64 2.70; C26 3.31 2.26 3.53; H27 3.94 1.35 3.51; H28 3.66 2.89 4.36; H29 3.45 2.82 2.60; Si(s) -0.01 -0.69 0.50; Co(s) 2.18 -0.50 -0.63; Si(s) 3.63 1.55 0.00; Si(s) 3.49 -2.37 0.03"}}, "notes": ["Whatever has over nine atoms other than H is in a wider cell than the rest. Each energy is taken against its own cell's clean slab."], "run_times": ["a search for a fragment's poses with the learned potential PET-MAD (173 atoms): 2,699 s on 16 vCPUs (Intel Xeon).", "a search for a step's saddles with the learned potential PET-MAD (173 atoms): 4,109 s on 16 vCPUs (Intel Xeon).", "rev-vdW-DF2 search for a saddle and its ends in our DFT code, with the learned potential PET-MAD choosing the steps, 3 runs (173 atoms): 1,251 to 8,140 s each on 16 vCPUs (AMD EPYC, Intel Xeon).", "rev-vdW-DF2 relaxation of a slab in our DFT code (144 atoms): 66 s on 16 vCPUs (AMD EPYC).", "rev-vdW-DF2 single point on a slab in our DFT code, with a search for lower electronic states, 3 runs (144 to 173 atoms): 41 to 662 s each on 16 vCPUs (AMD EPYC).", "r²SCAN+rVV10 single point on a slab in our DFT code, with a search for lower electronic states, 2 runs (144 to 173 atoms): 256 to 661 s each on 16 vCPUs (AMD EPYC, Intel Xeon).", "optB88-vdW single point on a slab in our DFT code, with a search for lower electronic states, 2 runs (144 to 173 atoms): 76 to 118 s each on 16 vCPUs (AMD EPYC).", "RPBE single point on a slab in our DFT code, with a search for lower electronic states, 2 runs (144 to 173 atoms): 65 to 246 s each on 16 vCPUs (AMD EPYC, Intel Xeon).", "searches for saddles and their ends with a learned potential, and not DFT (173 atoms): 14 s on one shared H100.", "rev-vdW-DF2 relaxation of a held top in our DFT code, with the learned potential PET-MAD choosing the steps (173 atoms): 154 s on 16 vCPUs (AMD EPYC).", "rev-vdW-DF2 force constants of an adsorbate by finite differences in our DFT code, 5 runs (173 atoms): 977 to 1,538 s each on 16 vCPUs (AMD EPYC, Intel Xeon)."]}